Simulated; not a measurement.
{"formula": "CdBeTe2", "space_group": "Pmc2_1", "property": "spontaneous polarisation and its reversal", "method": {"name": "r²SCAN+rVV10, by the Berry phase along a path from a relaxed non-polar structure, at 0 K", "program": "The DFT code, with our own scripts for that structure, the path, the branch and the barrier", "known_error": "In our tests on 22 ferroelectric phases, the polarisation at 0 K was typically 28% from the one measured at finite temperature and usually too high, by half or more in all five with barriers under 5 meV per atom. At worst it was 6.6 times the measured one in SrBi₂Ta₂O₉ and 3.5 times in Sn₂P₂S₆, or 1.9 and 2.3 times other published values, which we took up only after seeing those misses. No measurement tests the barrier or the field."}, "notes": ["The polarisation is the change from the reference, a non-polar structure halfway to the reversed crystal, on the one branch that the Berry phase follows over 7 points of a path from there to the crystal, which are interpolated and not relaxed. It is the charge that this route carries, and one that moves other atoms, or turns whole molecules, can give another size or the opposite sign.", "The reference was relaxed with its symmetry held, and is given with its own axes, origin and order of sites.", "The shifts of the crystal's sites run from the reference to the crystal, and are measured from the mean of the Te atoms.", "The reference is the top of the path. Another route could be easier.", "The ideal field comes from the path's steepest slope of the energy against the polarisation, with the whole crystal turning over at once. Real crystals switch at far lower fields, by moving the walls between domains, if they don't break down first.", "Of four far references that were found, DFT was given only the two that a learned potential, PET-OMat, chose after relaxing each itself. No value here is the potential's.", "References were sought only in the crystal's primitive cell. An antipolar order that needs a larger cell wasn't tried, and could lie far lower, even below the crystal.", "Beside a near reference, a far one is taken for the top of the polar well only where a firm path with a low barrier leads to it.", "The values leave out spin–orbit coupling.", "The remaining notes are on the crystal's structure and ground state.", "The gap in r²SCAN+rVV10 is typically 20 to 30% too narrow, by our tests.", "With spin–orbit coupling a gap in r²SCAN+rVV10 is usually too narrow, so it needn't be nearer the real one than the gap without."], "caution": "Some of these results are doubtful; see the notes after them.", "structure": {"cell": {"a": 4.213, "b": 7.512, "c": 7.067}, "sites": [["Cd", "2a", 0, 0.1721, 0], ["Be", "2b", 0.5, 0.343, 0.4931], ["Te", "2a", 0, 0.1895, 0.3964], ["Te", "2b", 0.5, 0.3661, 0.8405]], "relaxed_in": "r²SCAN+rVV10", "starting_structure": "a calculated one from the Alexandria database"}, "values": {"spontaneous_polarisation_μC_per_cm2": 51.7, "switching_barrier_upper_bound_meV_per_atom": 247, "polar_well_depth_upper_bound_meV_per_atom": 247, "ideal_switching_field_upper_bound_MV_per_cm": 42.8, "its_components_along_the_axes_μC_per_cm2": {"c": 51.7}, "quanta_between_branches_μC_per_cm2": {"c": 50.6}, "shifts_along_the_polarisation_Å": {"Cd": 0.93, "Be": 0.88, "Te1": 0.2, "Te2": -0.2}, "reference_band_gap_eV": 0.86, "reference_energy_above_the_crystal_meV_per_atom": 247, "reference_structure": {"space_group": "Pmma", "cell": {"a": 7.034, "b": 4.355, "c": 7.767}, "sites": [["Cd", "2e", 0.25, 0, 0.1578], ["Be", "2f", 0.25, 0.5, 0.6638], ["Te", "2e", 0.25, 0, 0.8051], ["Te", "2f", 0.25, 0.5, 0.3632]]}}, "ground_state": {"method": "r²SCAN+rVV10", "program": "dft", "energy_above_hull_meV_per_atom": 40, "magnetic_order": "none"}, "notes_on_the_results": {"notes": ["The path has a gap at every point that was calculated.", "The search went on to far references, which take a large shear, or a shift of over 1.2 Å for some atom or 0.56 Å as a root mean square. Their paths' values are printed only for comparison, since a real crystal may well not switch by so long a route.", "A far one, in space group P2_1/c, lies 331 meV per atom above the crystal. Its unrelaxed path's barrier is 331 meV per atom, and it carries 49.6 μC/cm².", "A far one, in space group Pmma, lies 236 meV per atom above the crystal. It gives no polarisation, since it has no gap, or one under 0.15 eV, in r²SCAN+rVV10 (whose gaps are usually too narrow).", "The remaining notes are on the crystal's structure and ground state.", "Another structure of this formula, one built by analogy in space group I-42d, lies 22 meV per atom below the crystal."]}, "run_times": {"this_property": ["r²SCAN+rVV10 relaxation, 2 runs (8 atoms, 7 steps): 21 s (48 k-points) and 27 s (54 k-points) on 4 vCPUs (AMD EPYC).", "r²SCAN+rVV10 relaxation, 7 runs (8 atoms): from 8 s (90 k-points, 4 steps) to 52 s (420 k-points, 5 steps) on 16 vCPUs (AMD EPYC), summing to 2.5 min.", "r²SCAN+rVV10 single point with band energies, 2 runs (8 atoms): 7 s (90 k-points, bands at 121 k-points) and 8 s (120 k-points, bands at 194 k-points) on 16 vCPUs (AMD EPYC).", "r²SCAN+rVV10 single point with band energies, 4 runs (8 atoms): from 11 s (90 k-points, bands at 15 k-points) to 21 s (120 k-points, bands at 47 k-points) on 4 vCPUs (AMD EPYC), summing to 65 s.", "r²SCAN+rVV10 single point with Berry-phase polarisation, 8 runs (8 atoms): from 23 s (270 k-points) to 34 s (324 k-points) on 4 vCPUs (AMD EPYC), summing to 3.6 min.", "r²SCAN+rVV10 single point with Berry-phase polarisation, 10 runs (8 atoms, 324 k-points): 9 to 17 s each on 16 vCPUs, summing to 2.1 min.", "The learned potential PET-OMat, screening of polarisation-switching paths (8 atoms, 4 paths): 24 s on 4 vCPUs (AMD EPYC).", "r²SCAN+rVV10 single point (8 atoms, 216 k-points): 18 s on 4 vCPUs (AMD EPYC).", "Together these used 1.7 vCPU-hours."]}}